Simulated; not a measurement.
{"formula": "C5H9Cl4FeN2", "space_group": "P2_1", "property": "altermagnetism and spin splitting", "method": {"name": "r²SCAN+rVV10", "program": "dft", "known_error": "Its classing of a given order agreed with a second analysis for all 137 antiferromagnets in our tests, and r²SCAN overstated the largest splitting by 40% in the one metal that we set against photoemission (Yang et al., arXiv:2405.12575)."}, "notes": ["These values belong to the calculated collinear order, which may well not be the real one, and another order would have others.", "The remaining notes are on the crystal's structure and ground state.", "Without a U, the gap in r²SCAN+rVV10 of a compound with moments on an open d shell can be several times too narrow.", "r²SCAN+rVV10 can choose the wrong magnetic order, or give one to a crystal that really has none."], "caution": "Some of these results are doubtful; see the notes after them.", "structure": {"cell": {"a": 6.169, "b": 13.748, "c": 6.452, "beta": 90.01}, "sites": [["N", "2a", 0.0994, 0, 0.1212], ["N", "2a", 0.0636, 0.3975, 0.0793], ["H", "2a", -0.1652, 0.5188, 0.5629], ["H", "2a", 0.0139, 0.1136, 0.3185], ["H", "2a", 0.1823, 0.8852, 0.6864], ["H", "2a", 0.2696, 0.3529, 0.3179], ["H", "2a", 0.1592, 0.2578, 0.1618], ["H", "2a", 0.2971, 0.1008, 0.2673], ["H", "2a", 0.2154, 0.4448, 0.797], ["H", "2a", 0.388, 0.0197, 0.9412], ["H", "2a", 0.3676, 0.3329, 0.0616], ["Fe", "2a", 0.2526, 0.6926, 0.2473], ["C", "2a", 0.1463, 0.0625, 0.2976], ["C", "2a", 0.1321, 0.9186, 0.8297], ["C", "2a", 0.0803, 0.4473, 0.9029], ["C", "2a", 0.2344, -0.0167, 0.956], ["C", "2a", 0.2257, 0.331, 0.1613], ["Cl", "2a", 0.0982, 0.2079, 0.7137], ["Cl", "2a", 0.3278, 0.6771, 0.9148], ["Cl", "2a", 0.4058, 0.8269, 0.3644], ["Cl", "2a", 0.3584, 0.5589, 0.4062]], "relaxed_in": "r²SCAN+rVV10", "starting_structure": "a measured one from the Crystallography Open Database"}, "values": {"is_altermagnet": true, "largest_spin_moment_within_a_sphere_μB": 3.78, "wave_type": "d", "mean_splitting_in_the_top_1_eV_of_filled_states_eV": 0.004, "mean_splitting_in_the_bottom_1_eV_of_empty_states_eV": 0.0, "largest_splitting_in_those_filled_states_eV": 0.028, "is_clearly_below_other_sorts_of_order": false, "best_other_order_less_best_altermagnet_meV_per_magnetic_atom": 0.0}, "ground_state": {"method": "r²SCAN+rVV10", "program": "dft", "energy_above_hull_meV_per_atom": 176, "magnetic_order": "antiferromagnetic"}, "notes_on_the_results": {"notes": ["In the calculated order, spins are parallel out to 6.45 Å, and opposed in all of the Fe–Fe pairs at 8.17 Å and in all at 8.20 Å. The real crystal's pattern can be another.", "It is an altermagnet, of d-wave type. No translation or inversion takes one spin's atoms to the other's, but a twofold screw rotation does. So the two spins' bands are split, with a sign that changes across two surfaces through Γ. Of the orders that were searched, the best that isn't an altermagnet lies within 0.5 meV per Fe of it, which is too close to rank. That compares the best order of each sort on the structure and k-points of the search's rougher runs, and so leaves out what each gains by relaxing. An order that alternates from cell to cell is no altermagnet. For each of the 7 distinct ways to double the cell, the one that is most like this order was also run, with no atom moved from this order's own relaxed structure. The lowest of those, which alternates across the (001) planes, lies within 0.5 meV per Fe of it, which is too close to rank. The energy that is given for the best other order counts the lowest of the doubled cells too.", "The splittings leave out spin–orbit coupling, and are between each band and the same band of the other spin at its k-point. A mean splitting is over a mesh of 251 k-points that is skewed to keep off the planes where symmetry allows no splitting. The largest splitting found in the top 1 eV of the filled states is 0.028 eV, between −0.90 and −0.88 eV from the valence top, at a point near k = (0.02, 0.25, 0.3). Bands are paired in order of energy, which understates a splitting where they cross. Here k is in the reciprocal axes of the conventional cell.", "The remaining notes are on the crystal's structure and ground state.", "The crystal's relaxation moved far from the starting structure.", "Its volume ends 9% smaller than in the measured structure from which it began. The calculation leaves out thermal and zero-point expansion."]}, "run_times": {"this_property": ["r²SCAN+rVV10 single point with band energies (42 atoms, 72 k-points, bands at 125 k-points, spin-polarised): 3.6 min on 16 vCPUs (Intel Xeon).", "r²SCAN+rVV10 single point, 8 runs (spin-polarised): from 46 s to 63 s (both of those: 84 atoms, 24 k-points) on 16 vCPUs (Intel Xeon), summing to 7.1 min.", "Together these used 2.9 vCPU-hours."]}}